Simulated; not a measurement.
{"formula": "Mg3CdTe4", "space_group": "P-4m2", "property": "Pockels effect", "method": {"name": "r²SCAN perturbation theory for χ⁽²⁾, the Raman tensors and the Born charges, and r²SCAN+rVV10 finite displacements for the vibrations at Γ, in a clamped cell at 0 K and at low optical frequency", "program": "The DFT code, with our own scripts for combining those by Veithen, Gonze and Ghosez's formula", "known_error": "In our tests on ten bulk crystals with gaps over 1.5 eV in r²SCAN, a main entry was typically 16% from the measured one and 0.6 to 1.3 times it, but three or four times off against films of AlN and GaN, and other entries were rougher."}, "notes": ["r is in Voigt's notation, with x, y and z along a, b and c. Symmetry gives the entries that aren't listed, and all change sign in the inverted crystal.", "Each largest value is over all polarisations of the light and directions of the field. The field's sense, which isn't given, is the one that makes r positive, and its parts' signs follow that.", "A field E changes the refractive index n by −n³rE/2.", "The values leave out spin–orbit coupling.", "The remaining notes are on the crystal's structure and ground state.", "The gap in r²SCAN+rVV10 is typically 20 to 30% too narrow, by our tests.", "With spin–orbit coupling a gap in r²SCAN+rVV10 is usually too narrow, so it needn't be nearer the real one than the gap without."], "caution": "Some of these results are doubtful; see the notes after them.", "values": {"largest_r_pm_per_V": 2.92, "largest_n3r_pm_per_V": 37.4, "largest_n3r_over_the_permittivity_along_the_field_pm_per_V": 4.75, "of_the_largest_r": {"light_polarised": "at θ = 54° from z and φ = 0° from x", "field": "at θ = 56° from z and φ = 0° from x", "electrons_part_pm_per_V": 2.79, "ions_part_pm_per_V": 0.13, "clamped_permittivity_along_the_field": 7.88, "vibrations_that_give_most": [{"frequency_cm-1": 36, "part_pm_per_V": 0.25, "kinetic_energy": "57% on Te and 37% on Cd"}, {"frequency_cm-1": 238, "part_pm_per_V": -0.13, "kinetic_energy": "84% on Mg and 16% on Te"}, {"frequency_cm-1": 245, "part_pm_per_V": -0.07, "kinetic_energy": "84% on Mg and 16% on Te"}]}, "r_pm_per_V": {"r51": 2.55, "r13": 2.48}, "electrons_parts_pm_per_V": {"r51": 2.43, "r13": 2.4}, "ions_parts_pm_per_V": {"r51": 0.12, "r13": 0.08}, "refractive_indices_for_light_polarised": {"across c": 2.345, "along c": 2.33}}, "structure": {"cell": {"a": 4.57, "c": 12.902}, "sites": [["Mg", "1a", 0, 0, 0], ["Mg", "2f", 0.5, 0.5, 0.2482], ["Cd", "1d", 0, 0, 0.5], ["Te", "2g", 0, 0.5, 0.1242], ["Te", "2g", 0, 0.5, 0.6286]], "relaxed_in": "r²SCAN+rVV10", "starting_structure": "a calculated one, made by putting other elements into a structure from the Materials Project or the Crystallography Open Database and relaxing it with the learned potential PET-OMat"}, "ground_state": {"method": "r²SCAN+rVV10", "program": "dft", "energy_above_hull_meV_per_atom": 2, "magnetic_order": "none"}, "notes_on_the_results": {"notes": ["The electrons' response keeps r²SCAN's own gap, which is about 2.5 eV on its k-mesh, though a mesh can miss the band edges. The cell is clamped, as above its acoustic resonances, so the part that a piezoelectric strain adds is left out.", "The product n³r is largest for about the same light and field as r.", "The ratio of n³r to the clamped permittivity along the field is largest for about the same light and field as r.", "The k-points, the basis and the real-space grids leave an error of up to about 11% of the largest entry of χ⁽²⁾ or of the Raman tensors. That is the program's own bound, whose part from the k-points was 2 to 25 times the true error in our tests."]}, "run_times": {"this_property": ["r²SCAN DFPT Raman tensors and χ⁽²⁾ with their ground state (8 atoms, 50 k-points, 256-point k-mesh for the field's response in a reduced basis): 8.0 min on 16 vCPUs (Intel Xeon).", "r²SCAN+rVV10 finite-difference Γ-point phonons with their ground state (8 atoms, 72 k-points): 1.9 min on 16 vCPUs (AMD EPYC).", "r²SCAN DFPT permittivity and Born charges with their ground state (8 atoms, 72 k-points, 576-point k-mesh for the field's response in a reduced basis): 5.3 min on 16 vCPUs (AMD EPYC).", "Together these used 4.0 vCPU-hours."]}}